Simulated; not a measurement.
{"formula": "Rb2BaO2", "space_group": "P-3m1", "property": "relaxed structure and formation energy", "method": {"name": "r²SCAN+rVV10", "program": "dft", "known_error": "On layered crystals in our tests, it missed measured formation enthalpies by 0.08 eV per atom and volumes by 1.9% on average. Its competing phases and elements may have used any of our builds. Put on one zero, their energies agreed within 0.13 meV per atom in nine of ten, but about one magnetic run in fifty ended in another state."}, "notes": ["A learned potential took the relaxation's first steps, and DFT finished it. No distortion of lower symmetry was looked for, except any that an order of spins or orbitals brings, so the crystal may be unstable against one.", "The hull is built from a list of measured and predicted phases of these elements, in the same method. Most of those were relaxed by a learned potential and then loosely by DFT, which in a few left the potential's cell as it was.", "The formation energy is relative to bcc Rb, bcc Ba and O₂ molecules.", "The gap in r²SCAN+rVV10 is typically 20 to 30% too narrow, by our tests."], "caution": "Some of these results are doubtful; see the notes after them.", "values": {"formation_energy_eV_per_atom": -1.76, "energy_above_hull_meV_per_atom": 48, "cohesive_energy_eV_per_atom": 3.68, "band_gap_eV": 1.58, "gap_is_direct": false, "least_direct_gap_eV": 1.97, "density_g_per_cm3": 4.67, "volume_Å3_per_atom": 24.19, "magnetic_order": "none", "dimensions_of_bonding": 2, "is_polar": false, "nearest_neighbours_Å": {"Rb–O": 2.69, "Ba–O": 2.78}, "neighbours": {"Rb": "3 O at 2.69 Å [RbO₃, with angles of 97°]", "Ba": "6 O at 2.78 Å [BaO₆ octahedron]", "O": "3 Rb at 2.69 Å and 3 Ba at 2.78 Å"}, "shortest_distances_of_other_pairs_Å": {"Rb–Rb": 3.67, "Rb–Ba": 3.7}, "lowest_mixture_of_other_formulas": [{"formula": "Rb6BaO4", "space_group": "P6_3mc", "share_of_atoms": 0.733, "formation_energy_eV_per_atom": -1.436, "structure_is_by_analogy": true}, {"formula": "BaO", "space_group": "Fm-3m", "share_of_atoms": 0.267, "formation_energy_eV_per_atom": -2.831, "structure_is_from": "the Materials Project"}], "energy_above_that_mixture_meV_per_atom": 48}, "structure": {"cell": {"a": 4.031, "c": 8.594}, "sites": [["Rb", "2d", "1/3", "2/3", 0.3347], ["Ba", "1a", 0, 0, 0], ["O", "2d", "1/3", "2/3", 0.8221]], "relaxed_in": "r²SCAN+rVV10", "before_relaxation": {"source": "a calculated one from the Alexandria database", "space_group": "C2/m", "cell": {"a": 7.043, "b": 4.069, "c": 10.512, "beta": 95.07}, "sites": [["Rb", "4i", 0.2957, 0, 0.7151], ["Ba", "2a", 0, 0, 0], ["O", "4i", 0.353, 0, 0.1488]]}}, "notes_on_the_results": {"notes": ["The crystal's relaxation moved far from the starting structure.", "The crystal's relaxation began in space group C2/m with 5 atoms in the primitive cell, and ended within 0.03 Å of the higher symmetry of space group P-3m1.", "Through its 6 O, Ba shares edges with 6 Ba. That count leaves out Rb.", "The strongest bonds, judged by their lengths, form layers, and the shortest contact between those is Rb–Rb at 3.67 Å.", "Another structure of this formula, one from Alexandria in space group P2_1/c, lies 14 meV per atom below the crystal. That structure has a formation energy of −1.774 eV per atom and 25.1 Å³ per atom, and is listed with 20 atoms in its primitive cell. On its own mesh of k-points, that structure's gap is 2.0 eV in r²SCAN+rVV10.", "No moments survive from a start with parallel spins.", "The band gap is indirect, from M to Γ. The least direct gap lies at Γ."]}, "run_times": {"relaxation_and_ground_state": ["The learned potential PET-MAD, first guess at the structure, which DFT may not use (5 atoms): 20 s on 4 vCPUs (AMD EPYC).", "r²SCAN+rVV10 single point, 2 runs (5 atoms): 8 s (405 k-points) and 13 s (72 k-points, spin-polarised) on 4 vCPUs (Intel Xeon).", "r²SCAN+rVV10 relaxation (5 atoms, 243 k-points, 13 steps): 28 s on 16 vCPUs (Intel Xeon).", "r²SCAN+rVV10 relaxation (5 atoms, 72 k-points, 2 steps): 7 s on 4 vCPUs (Intel Xeon).", "r²SCAN+rVV10 single point with band energies, 2 runs (5 atoms, 72 k-points): 6 s (bands at 18 k-points) and 8 s (bands at 82 k-points) on 4 vCPUs (Intel Xeon).", "Together these used 12 vCPU-minutes."]}}